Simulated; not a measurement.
{"material": "amorphous Hf₅₂Zr₂₄Ta₁₅Al₉ oxide", "nominal_atomic_percent": {"Al": 2.97, "Hf": 17.16, "O": 67.0, "Ta": 4.95, "Zr": 7.92}, "how_its_cells_were_made": "The learned potential PET-MAD-S 1.6 cooled 6 melts of about 100 atoms (starting temperature 4400 to 4500 K) at 96 to 99 K/ps, with its pressure corrected to DFT's, to 45% of their starting temperature, and then to 300 K in a few ps. VASP, in r²SCAN+rVV10 without spin, then relaxed each glass's atoms and volume at 0 K. Springs kept the hot anions from pairing. So fast a quench leaves more disorder than a real glass has, and the composition may really crystallise or unmix.", "cell": "Number 4 of 6. One cell's values scatter about the glass's.", "atoms_in_the_cell": {"Al": 3, "Hf": 18, "O": 69, "Ta": 5, "Zr": 8}, "structure": {"method": "A learned potential's quench, last relaxed in r²SCAN+rVV10 by our DFT code.", "cubic_cell_side_angstrom": 10.751, "positions_angstrom": {"Al": [[8.52, 8.52, 3.94], [4.84, 7.61, 2.63], [9.96, 3.22, 6.73]], "Hf": [[0.02, 4.66, 1.59], [4.69, 4.79, 6.12], [7.5, 0.43, 9.88], [1.96, 6.44, 6.65], [4.5, 10.23, 0.28], [2.22, 2.37, 0.64], [9.3, 3.38, 9.64], [7.53, 2.8, 4.34], [4.26, 0.94, 5.29], [2.5, 9.96, 7.58], [3.63, 7.64, 9.62], [6.85, 2.69, 7.51], [10.01, 5.65, 4.29], [6.99, 2.88, 1.16], [10.4, 7.34, 9.5], [7.68, 10.72, 6.37], [10.49, 10.62, 9.45], [4.37, 4.64, 2.37]], "O": [[3.07, 3.09, 2.56], [6.73, 4.02, 5.85], [5.33, 3.89, 8.02], [0.6, 1.18, 0.1], [8.59, 2.1, 6.19], [7.2, 2.66, 9.77], [4.44, 4.84, 4.27], [6.1, 6.32, 2.35], [8.43, 7.42, 10.41], [7.62, 9.97, 4.46], [6.17, 6.33, 6.11], [8.51, 9.59, 8.99], [3.82, 6.7, 5.97], [9.05, 7.34, 7.78], [1.65, 6.99, 10.28], [9.52, 10.3, 6.56], [6.72, 0.74, 8.01], [4.15, 9.71, 6.12], [0.54, 6.73, 1.92], [6.28, 3.53, 2.9], [1.37, 9.45, 5.86], [2.65, 4.63, 7.23], [0.09, 1.03, 3.82], [5.18, 7.81, 8.19], [0.19, 3.39, 8.33], [3.48, 1.0, 7.25], [3.61, 6.47, 2.1], [0.73, 2.71, 5.91], [5.86, 7.06, 10.5], [9.71, 4.86, 6.08], [1.17, 0.66, 8.19], [0.35, 8.93, 8.27], [0.13, 8.92, 10.73], [8.65, 7.14, 5.06], [7.43, 4.89, 0.37], [7.06, 6.09, 8.57], [5.3, 9.13, 1.79], [10.17, 9.04, 4.26], [3.4, 2.8, 5.53], [2.64, 7.88, 7.87], [3.14, 8.69, 0.62], [7.98, 1.46, 2.73], [6.94, 8.84, 6.9], [2.51, 0.66, 4.23], [0.52, 10.03, 2.07], [5.26, 0.54, 3.57], [3.45, 0.93, 0.9], [2.53, 2.97, 9.44], [9.04, 3.87, 3.86], [0.66, 2.69, 2.06], [6.22, 1.52, 5.72], [8.93, 0.11, 0.52], [2.2, 8.71, 3.16], [10.32, 5.16, 10.31], [9.04, 5.87, 2.31], [0.65, 6.14, 8.13], [1.79, 4.45, 0.66], [5.37, 8.17, 4.24], [6.21, 9.56, 9.93], [3.74, 5.61, 9.53], [0.84, 4.64, 3.6], [8.42, 3.99, 7.93], [0.56, 6.88, 5.37], [5.13, 3.78, 0.57], [7.87, 8.4, 2.34], [3.6, 9.8, 9.26], [6.25, 0.86, 0.8], [9.18, 3.05, 0.93], [9.25, 1.42, 9.02]], "Ta": [[1.4, 8.27, 1.38], [1.12, 10.05, 3.99], [7.07, 8.09, 8.97], [7.62, 6.63, 1.3], [5.22, 8.08, 6.1]], "Zr": [[1.59, 2.65, 4.0], [2.13, 2.48, 7.45], [10.25, 8.51, 6.38], [1.72, 4.93, 9.44], [6.66, 10.43, 2.65], [10.07, 1.1, 1.85], [5.68, 5.02, 9.77], [7.98, 5.81, 6.79]]}}, "density": {"method": "The volume that VASP's r²SCAN+rVV10 gave after the learned potential's quench.", "known_error": "It was 4% from the measured density (root mean square) in 45 oxide glasses and dense films.", "g_per_cm3": 8.06}, "thermal_conductivity": {"method": "Calculated by the harmonic theory of Allen and Feldman, in r²SCAN+rVV10 without spin, by our plane-wave PAW DFT code. That relaxed the cell's atoms again at its volume, to 0.003 eV/Å, and found its force constants by perturbation theory, at 500 eV and Γ. They were interpolated to 4×4×4 wavevectors, with the long-ranged forces of the Born charges. A mode's diffusivity sums its couplings to the others by the heat flux, and we gave that sum's delta function a Gaussian's standard deviation of 1.1 meV, which is four spacings of the lower half of the modes. The modes have Bose–Einstein statistics, and the structure is frozen at every temperature. Anharmonicity, the long free paths of sound waves, any electrons' heat and a film's interfaces are left out.", "known_error": "It usually reads low, and it failed its check on films. For about 55 bulk oxide glasses at room temperature, it gave a median 0.8 of the measured value, and 0.65 to 1.1 for eight in ten. About a quarter of those were measured as diffusivities, which we multiplied by our own heat capacities. For 19 oxide and nitride films the median was 0.8 too, but that range was 0.5 to 1.6, and it predicted the changes between one laboratory's films no better than assuming none. In–Zn and In–Ga–Zn oxides read 0.45 to 0.75, and no oxide of Hf or Zr could be checked. Other temperatures are nearly unchecked, and the cold values can be much lower still, as Si₃N₄'s was at 100 K.", "at_300_k_w_per_m_k": 0.885, "along_x_y_and_z_at_300_k_w_per_m_k": [0.798, 0.928, 0.929], "by_temperature_w_per_m_k": {"100 K": 0.413, "150 K": 0.585, "200 K": 0.717, "250 K": 0.814, "300 K": 0.885, "400 K": 0.974, "500 K": 1.02, "600 K": 1.05}}, "dielectric_response": {"method": "Perturbation theory in r²SCAN+rVV10 by our DFT code, on a shifted 2×2×2 mesh, with the ions' part from the harmonic modes at Γ. One soft mode can dominate that part in a cell.", "known_error": "These weren't themselves checked against measurements. In 356 oxide cells both constants were a median 2% above those of a method in VASP, whose static constant erred by about 25% against measured oxides. That one was 1.6 to 1.8 times too high for five of nine films with much La or Zr, and only 0.4 to 0.6 of the four highest measured constants, those of Nb₂O₅, SrTa₂O₆, LaLuO₃ and a bismuth borate.", "electronic_dielectric_constant": 4.49, "static_dielectric_constant": 22.4, "mean_born_charges_e": {"Al": 3.11, "Hf": 5.07, "O": -2.49, "Ta": 6.05, "Zr": 5.12}}, "run_times": ["r²SCAN+rVV10 relaxation, perturbation theory with a field and Allen–Feldman sums in our DFT code (103 atoms): 782 s on 16 vCPUs (AMD EPYC)."]}